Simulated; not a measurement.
{"formula": "Ni2Ru4Pt3", "space_group": "C2/m", "property": "Bader charges", "method": {"name": "r²SCAN, with Bader's analysis of the density", "program": "our DFT code", "known_error": "In our tests on over 100 crystals, our DFT code's and VASP's mean charges of an element differed by 0.01 e in the median, and by about 0.3 e at most, in perchlorates, where our DFT code's match a calculation with all the electrons."}, "notes": ["Sites are numbered by element in the order of the structure's list, and are given only where an element's atoms differ by 0.05 e or more.", "A Bader charge is not an oxidation state: in a salt it's usually smaller, and in an alloy it also counts how the atoms share the space.", "Our own script averages the atoms' charges, and gives any maximum of the density on a bond between two like atoms of a non-metal or metalloid to those atoms.", "Electrons between the atoms, as in an electride, count as an atom's unless the density has a maximum there.", "The values leave out spin–orbit coupling."], "structure": {"cell": {"a": 11.223, "b": 3.761, "c": 6.027, "beta": 107.33}, "sites": [["Ni", "4i", 0.2242, 0, 0.336], ["Ru", "4i", 0.1216, 0, 0.6772], ["Ru", "4i", 0.3269, 0, 0.0087], ["Pt", "2a", 0, 0, 0], ["Pt", "4i", 0.4392, 0, 0.6625]], "relaxed_in": "r²SCAN", "starting_structure": "a calculated one from the Alexandria database"}, "values": {"mean_charges_e": {"Ni": 0.19, "Ru": 0.21, "Pt": -0.41}, "charges_of_unlike_sites_e": {"Pt1": -0.36, "Pt2": -0.43}, "mean_basin_volumes_Å3": {"Ni": 10.2, "Ru": 13.3, "Pt": 15.9}}, "ground_state": {"method": "r²SCAN", "program": "our DFT code", "energy_above_hull_meV_per_atom": 97, "magnetic_order": "none"}, "run_times": {"this_property": ["Our DFT code, r²SCAN single point with Bader charges (9 atoms, 784 k-points): 10 s on 16 vCPUs (AMD EPYC)."]}}